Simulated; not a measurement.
{"formula": "Au7InGe2", "space_group": "I4/mmm", "property": "optical response and colour of a metal", "method": {"name": "r²SCAN", "program": "dft", "known_error": "In our tests on 21 metals, its reflectance near 633 nm missed the measured one by 4 percentage points in the median, but by 19 to 28 in copper, TiN and AuAl₂, and in an earlier test by 38 in VN."}, "notes": ["The spectrum is that of independent particles, without local fields or spin–orbit coupling. The free electrons' damping isn't calculated, but taken as 0.1 eV. The transitions between bands are smeared by 0.1 eV, and their lifetimes, which would smooth peaks and dips, are left out.", "A reflectance is a flat surface's at normal incidence, and the colour is that of its mirror reflection in daylight. They and ε are means over polarisations. The film is free-standing and has that mean ε, and the sunlight is AM1.5G. The sphere is far smaller than the wavelength, and a value for a range is a mean over photon energy.", "r²SCAN puts the filled d bands of Au too high, so any transitions from them begin too low, in a true metal by some tenths of an eV.", "The lowest plasmon is taken as the first energy at which ε₁ rises through zero with an ε₂ under 2, or under 5 if that zero is sharp. The strongest peak of energy loss can lie far higher. Over 8 eV ε₁ often grazes zero, so the plasmon can be many eV wide, and another zero could have counted. Its energy hasn't been tested against measurement."], "structure": {"cell": {"a": 4.332, "c": 20.247}, "sites": [["Au", "2a", 0, 0, 0], ["Au", "4d", 0, 0.5, 0.25], ["Au", "8g", 0, 0.5, 0.0975], ["In", "2b", 0, 0, 0.5], ["Ge", "4e", 0, 0, 0.1744]], "relaxed_in": "r²SCAN", "starting_structure": "a calculated one from the Alexandria database"}, "values": {"unscreened_plasma_energy_of_free_electrons_eV": 6.97, "least_unscreened_plasma_energy_over_polarisations_eV": 6.61, "polarisation_of_plasmon_and_onset": "none, as they are those of the mean ε", "lowest_plasmon_eV": 11.01, "interband_onset_eV": null, "reflectance_percent": {"450 nm": 59, "550 nm": 66, "633 nm": 75, "650 nm": 76}, "permittivity_at_633_nm": {"ε1": -15, "ε2": 12}, "interband_ε2": {"0.5 eV": 92, "0.75 eV": 46, "1 eV": 32, "1.25 eV": 21, "1.5 eV": 16, "2 eV": 11, "3 eV": 9.1, "5 eV": 5.1}, "plasmonic_quality_−ε1/ε2_at_633_nm": 1.3, "colour_CIELAB": {"L*": 86, "a*": 3, "b*": 7, "C*": 7}, "sunlight_absorbed_by_an_opaque_piece_percent": 24, "daylight_through_a_10_nm_film_percent": 31, "width_of_hyperbolic_range_eV": 0.0, "absorption_of_a_small_sphere_in_water_um2_per_um3": {"400 to 700 nm": 21, "700 to 1350 nm": 2.8}, "mean_interband_ε2_from_800_to_2500_nm": 36}, "ground_state": {"method": "r²SCAN", "program": "dft", "energy_above_hull_meV_per_atom": 86, "magnetic_order": "none"}, "notes_on_the_results": {"notes": ["The free electrons' plasma energy is 6.97 eV (7.1 across c and 6.6 along c). With the transitions between bands, the lowest plasmon lies at 11.01 eV, where the mean ε₁ rises through zero and ε₂, with the free electrons' part, is 2.0.", "The mean ε₂ of the transitions between bands is already over 1 at 0.3 eV, the lowest energy that is looked at, so no onset is given. A clear window, in which it stays under 1 just above the plasmon, is looked for only where the plasmon lies under 5 eV.", "The absorption of a small sphere of it in water has no strong, clear peak between 0.5 and 5 eV, but rises to 90 μm² per μm³ by 5 eV. The sphere's plasmon needs ε₁ near −3.5 and a small ε₂."]}, "run_times": {"this_property": ["r²SCAN single point with independent-particle optics (10 atoms, 400 k-points, 200-point k-mesh for the optics, 146 bands, k·p interpolation between the k-points): 2.5 min on 4 vCPUs (Intel Xeon)."]}}